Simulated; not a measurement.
{"formula": "K3Y2ScS6", "space_group": "C2/m", "property": "band gap", "method": {"name": "HSE06, without phonons or spin–orbit coupling, but for the values that name the coupling", "program": "dft", "known_error": "In our tests on 150 semiconductors to which it gave 1 to 4 eV, HSE06 missed the measured gap by 0.3 eV on average, and was up to about 1 eV too narrow in ionic ones."}, "notes": ["HSE06's band edges were sought on its k-mesh, at points where the ground state's bands lie at or near their edges, and where its own levels pointed to a narrower gap. So a place that symmetry doesn't fix is usually taken from those bands, and is only rough.", "Coordinates of k are in the reciprocal axes of the conventional cell."], "values": {"band_gap_eV": 3.11, "gap_type": "indirect", "valence_top_at": "Γ", "conduction_bottom_at": "zone-boundary point k = (0, 1, 0)", "least_direct_gap_eV": 3.58, "least_direct_gap_at": "near k = (0, 0.89, 0)", "band_gap_with_spin_orbit_eV": 3.08}, "structure": {"cell": {"a": 6.85, "b": 11.867, "c": 7.606, "beta": 107.5}, "sites": [["K", "2a", 0, 0, 0], ["K", "4g", 0, 0.3313, 0], ["Y", "4h", 0, 0.1664, 0.5], ["Sc", "2d", 0, 0.5, 0.5], ["S", "4i", 0.2461, 0, 0.7012], ["S", "8j", 0.2275, 0.3394, 0.7007]], "relaxed_in": "r²SCAN+rVV10", "starting_structure": "a calculated one from the Alexandria database"}, "ground_state": {"method": "r²SCAN+rVV10", "program": "dft", "energy_above_hull_meV_per_atom": 8, "band_gap_eV": 2.45, "magnetic_order": "none"}, "notes_on_the_results": {"notes": ["The gap with spin–orbit coupling is HSE06's, less the 0.03 eV that the coupling takes from the gap in r²SCAN on this structure."]}, "run_times": {"this_property": ["HSE06 single point with band energies (12 atoms, 36 k-points, bands at 4 k-points): 43 s on 16 vCPUs (Intel Xeon).", "r²SCAN single point (12 atoms, 40 k-points): 12 s on 4 vCPUs (Intel Xeon).", "r²SCAN single point (12 atoms, 180 k-points): 10 s on 16 vCPUs (Intel Xeon).", "r²SCAN single point with band energies (12 atoms, 40 k-points, bands at 76 k-points): 10 s on 16 vCPUs (Intel Xeon).", "r²SCAN single point with band energies, 2 runs (12 atoms, 40 k-points): 13 s (bands at 18 k-points) and 19 s (bands at 10 k-points) on 4 vCPUs (Intel Xeon).", "r²SCAN+SOC single point with band energies (12 atoms, 40 k-points, with a search for the band edges over many further k-points): 16 s on 16 vCPUs (Intel Xeon).", "Together these used 24 vCPU-minutes.", "Of these, the runs added for a study of the band edges with spin–orbit coupling (methods run: r²SCAN, r²SCAN+SOC) used 13 vCPU-minutes.", "A calculation may also rest on runs that weren't added for it."]}}